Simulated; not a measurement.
{"formula": "Y2Mo4Si3C3", "space_group": "C2/c", "property": "electric field gradients and quadrupole couplings", "method": {"name": "r²SCAN", "program": "dft", "known_error": "In our tests on 74 crystals, 83 quadrupole couplings of various elements lay typically 10% from the measured ones, and within 25% four times in five, though small ones can be far off."}, "notes": ["The gradients are for atoms at rest. Vzz is the tensor's principal value of largest size. A coupling is the size of eQVzz/h, for the isotope's tabulated quadrupole moment Q (Stone, IAEA, INDC(NDS)-0833, 2021). A site's number counts its element's sites in the structure's order."], "caution": "Some of these results are doubtful; see the notes after them.", "values": {"sites": {"Y": {"Vzz_1e21_V_per_m2": -2.19, "asymmetry": 0.95}, "Mo1": {"Vzz_1e21_V_per_m2": -3.03, "asymmetry": 0.83, "Vzz_axis": "at 70° to its shortest bond (to C)", "isotope": "95Mo", "quadrupole_coupling_size_MHz": 1.61, "highest_NQR_line_MHz": 0.438}, "Mo2": {"Vzz_1e21_V_per_m2": -3.43, "asymmetry": 0.79, "Vzz_axis": "at 75° to its shortest bond (to C)", "isotope": "95Mo", "quadrupole_coupling_size_MHz": 1.83, "highest_NQR_line_MHz": 0.5}, "Si1": {"Vzz_1e21_V_per_m2": -5.63, "asymmetry": 0.24}, "Si2": {"Vzz_1e21_V_per_m2": -5.77, "asymmetry": 0.26}, "C1": {"Vzz_1e21_V_per_m2": -0.89, "asymmetry": 0.95}, "C2": {"Vzz_1e21_V_per_m2": -0.93, "asymmetry": 0.54}}}, "structure": {"cell": {"a": 9.402, "b": 5.461, "c": 13.598, "beta": 103.77}, "sites": [["Y", "8f", 0.0402, 0.0823, 0.8785], ["Mo", "8f", 0.1099, 0.4071, 0.0815], ["Mo", "8f", 0.2272, 0.4213, 0.4187], ["Si", "4e", 0, 0.4257, 0.25], ["Si", "8f", 0.2462, 0.1592, 0.2498], ["C", "4c", 0.25, 0.25, 0], ["C", "8f", 0.0859, 0.257, 0.5002]], "relaxed_in": "r²SCAN", "starting_structure": "a calculated one from the Open Quantum Materials Database"}, "ground_state": {"method": "r²SCAN", "program": "dft", "energy_above_hull_meV_per_atom": 72, "magnetic_order": "none"}, "notes_on_the_results": {"notes": ["By Löwdin's projections, Mo1's d orbitals hold 5.20 electrons, and dxy + dx²−y² − (dxz + dyz)/2 − dz² is −0.07, with z along the axis of Vzz; Mo2's d orbitals hold 5.20 electrons, and dxy + dx²−y² − (dxz + dyz)/2 − dz² is −0.07, with z along the axis of Vzz. These counts move charge from anions to cations, so they compare only between sites with like neighbours, and to about 0.03 electron. A positive imbalance makes Vzz more positive, but uneven p orbitals, which aren't counted, often outweigh it.", "At Y, Si1, Si2, C1 and C2, a coarser mesh of k-points may change the gradient by up to a quarter, or by 0.04 × 10²¹ V/m² where it is small.", "Where the asymmetry is near 1, Vzz's sign and axis say little."]}, "run_times": {"this_property": ["r²SCAN single point with electric field gradients, 2 runs (24 atoms): 27 s (300 k-points) and 36 s (576 k-points) on 16 vCPUs (Intel Xeon).", "r²SCAN single point (24 atoms, 300 k-points): 17 s on 16 vCPUs (AMD EPYC).", "Together these used 21 vCPU-minutes."]}}